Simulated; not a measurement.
{"property": "how strain changes a hop's barrier", "host": "zircon-type ZrSiO4", "formula": "ZrSiO4", "defect": "an interstitial As", "symbol": "As_i", "method": "Plane-wave PAW DFT, in a supercell of 180 sites with one k-point away from Γ, Gaussian smearing of 0.01 eV and no symmetry, at 0 K and without vibrations, dispersion or spin–orbit coupling. The starts are the lowest form and the highest saddle of the lowest path for long-range travel that a search with elastic bands had found in r²SCAN, without strain and with an older build. r²SCAN relaxed the atoms to 0.005 eV/Å without strain, and to 0.01 at each strain of the series. The saddle, to twice those forces, came from a minimum-mode search that tested its curvature and order once but not its ends, and was mostly followed by relaxations across that mode and our own Newton steps along it. HSE06 and PBEsol each moved the atoms again, without strain. Each method has its own lattice and elastic constants, and its cutoff's middle is 570 eV in r²SCAN, 510 eV in HSE06 and 510 eV in PBEsol. Each relaxed cell was searched for lower electronic states. A strained one starts from the unstrained structure and magnetic order, so another form may come lower under strain. Dipoles come from the stress less the perfect supercell's, averaged over the defect's own symmetry. Charged formation energies have Kumagai and Oba's correction, with r²SCAN's static permittivity and its slope in the strain. Their dipoles take the band edge's own slope, in place of the program's estimated offset. A barrier is a plain difference of energies.", "known_error": "This kind missed its check against measurements. The main methods missed five measured migration volumes, all small, by 93% of their mean size on average. Only one was in a host with a gap, germanium, where r²SCAN has the right sign but over twice the size. No saddle's anisotropy was checked. A migration volume can depend on the supercell's size, mostly in oxides and Ge. In r²SCAN a larger supercell changed 13 of 77 migration volumes by over 10% and 0.5 Å³, with a median of 19% among those. Ten of them were among the 32 in oxides, and two among the five in Ge.", "definitions": "Strain and stress are positive in tension. The conventional cell's a lies along x and its b in the plane of x and y, and tensors are listed as xx, yy, zz, yz, xz and xy. The elastic dipole is minus the formation energy's slope in the strain, with the atoms' chemical potentials fixed. The relaxation volume is that energy's slope in the pressure, where 1 Å³ is 6.24 meV/GPa. It's the crystal's change of volume at a fixed number of sites. An atom's listed neighbours are only its nearest, and may leave out bonds that are over about a tenth longer. A charged defect's values depend on where its electrons go, and have the Fermi level tied to the valence band's top unless they name the conduction band. Where a strain splits either edge, dipoles and slopes take its mean. The barrier is the saddle's energy over the lowest form's, which needn't lie beside it, and leaves out the defect's formation. The migration dipole is the saddle's less the mean over the lowest form's orientations, and a positive migration volume means that pressure raises the barrier. Under biaxial strain the crystal is a film on the named plane with a free face, and under uniaxial stress a bar along the named direction with free sides, both by linear elasticity.", "notes": ["Another path's top lay within 0.15 eV of this saddle, and could come lower under strain.", "This charge needn't be the stable one at a given Fermi level.", "Without strain, one such path runs only along one line, or any equivalent one, and the search found none as low that spreads further."], "host_crystal": {"space_group": "I4_1/amd", "a_b_c_Å": {"r²SCAN": [6.623, 6.623, 5.988], "HSE06": [6.616, 6.616, 5.966], "PBEsol": [6.616, 6.616, 5.976]}, "volume_per_atom_Å3": {"r²SCAN": 10.94, "HSE06": 10.88, "PBEsol": 10.9}, "bulk_modulus_GPa": {"r²SCAN": 223, "HSE06": 223, "PBEsol": 217}, "elastic_constants_in_r²SCAN_GPa": {"C11": 417, "C12": 66, "C13": 154, "C33": 480, "C44": 110, "C66": 49}, "band_gap_eV": {"r²SCAN": 5.24, "HSE06": 6.49, "PBEsol": 4.7}, "gap_under_pressure_meV_per_GPa": {"r²SCAN": 27.6, "HSE06": 27.5, "PBEsol": 25.8}}, "lowest_form": {"charge": 3, "net_spin_μB": 0, "structure_in_r²SCAN": {"point_group_within_0.1_Å": "2", "in_words": "One As has 2 O at 1.76 Å and 2 O at 2.00 to 2.02 Å, and lies 0.74 Å from a site of Zr, which in the perfect crystal has 8 neighbours at a mean 2.21 Å. One Zr lies between the sites, with 2 O at 1.98 Å, 4 O at 2.17 to 2.20 Å, 1 As at 2.63 Å and 1 Si at 2.86 Å. The host's other largest moves are O by 0.40 Å and O by 0.39 Å.", "nearest_atoms_Å": ["Zr -0.93 -0.93 -0.01", "As 0.93 0.93 0.01", "O 0.59 2.61 0.39", "O 2.61 0.60 -0.38", "O 0.72 -1.90 0.48", "O -1.91 0.73 -0.48", "O 1.60 0.60 1.86", "O 0.59 1.60 -1.86", "O -2.80 -1.58 0.90", "O 0.17 -0.92 -1.89", "O -1.57 -2.80 -0.91", "O -0.92 0.18 1.89", "Si -2.95 -2.96 0.00"]}, "Bader_charges_and_volumes_in_r²SCAN": "As +1.93 e and 10.0 Å³; Zr +2.57 e and 9.6 Å³; the perfect host's O -1.52 e and 13.3 Å³; the perfect host's Si +3.32 e and 2.8 Å³; the perfect host's Zr +2.77 e and 9.6 Å³", "elastic_dipole_eV": {"r²SCAN": [27.7, 27.7, 12.5, -2.2, 2.2, -2.8], "HSE06": [27.4, 27.4, 13.6, -2.3, 2.3, -2.8], "PBEsol": [25.4, 25.4, 13.7, -2.0, 2.0, -2.6]}, "relaxation_volume_Å3": {"r²SCAN": 17.6, "HSE06": 17.7, "PBEsol": 16.9}, "relaxation_volume_with_the_Fermi_level_at_the_conduction_band_Å3": {"r²SCAN": 30.8, "HSE06": 30.9, "PBEsol": 29.4}}, "saddle": {"charge": 3, "net_spin_μB": 0, "structure_in_r²SCAN": {"point_group_within_0.1_Å": "2", "in_words": "One As lies between the sites, with 2 O at 1.89 to 1.91 Å, 2 O at 2.07 to 2.11 Å and 1 Zr at 2.71 Å. The host's other largest moves are O by 0.31 Å, Zr by 0.31 Å and O by 0.31 Å.", "nearest_atoms_Å": ["As 0.00 0.00 0.00", "O -0.39 -1.62 -0.89", "O -1.66 -0.38 0.86", "O 1.96 -0.52 0.41", "O -0.54 1.99 -0.46", "Zr 1.90 1.93 -0.02"]}, "Bader_charges_and_volumes_in_r²SCAN": "As +1.67 e and 10.5 Å³", "elastic_dipole_eV": {"r²SCAN": [26.3, 26.3, 14.7, -2.3, 2.3, -3.4], "HSE06": [26.4, 26.4, 16.1, -2.3, 2.3, -3.9], "PBEsol": [23.9, 23.9, 14.4, -2.1, 2.1, -2.7]}, "relaxation_volume_Å3": {"r²SCAN": 17.1, "HSE06": 17.5, "PBEsol": 16.2}, "relaxation_volume_with_the_Fermi_level_at_the_conduction_band_Å3": {"r²SCAN": 30.4, "HSE06": 30.7, "PBEsol": 28.6}}, "hop": {"largest_moves_between_its_ends": "As by (-0.3, 0.3, -1.5) Å", "barrier_eV": {"r²SCAN": 1.32, "HSE06": 1.51, "PBEsol": 1.03}, "migration_dipole_eV": {"r²SCAN": [-1.4, -1.4, 2.1, -2.3, 2.3, -3.4], "HSE06": [-1.0, -1.0, 2.5, -2.3, 2.3, -3.9], "PBEsol": [-1.5, -1.5, 0.7, -2.1, 2.1, -2.7]}, "migration_volume_Å3": {"r²SCAN": -0.4, "HSE06": -0.2, "PBEsol": -0.8}, "slopes_of_the_barrier": {"meV_per_%_of_biaxial_strain": {"(0 0 1)": {"r²SCAN": 41, "HSE06": 37, "PBEsol": 35}}, "meV_per_%_of_strain_under_uniaxial_stress": {"[1 0 0]": {"r²SCAN": 20, "HSE06": 18, "PBEsol": 16}}}, "classical_rates_with_an_assumed_prefactor_of_1e13_per_s": {"at_400_°C": {"log10_of_hops_per_s": {"r²SCAN": 3.1, "HSE06": 1.7, "PBEsol": 5.3}, "factor_at_1_GPa_of_pressure": {"r²SCAN": 1.0, "HSE06": 1.0, "PBEsol": 1.1}, "range_of_the_methods_in_decades": 3.6}}}, "agreement_of_the_methods": "Each of the defect's volumes and slopes has 3 methods. Of the 7 that aren't close to zero, they agree on every sign, and their range is a median 7% of the largest size.", "series_in_r²SCAN": {"hydrostatic_pressure": {"volume_change_%": [-1.5, 0.0, 1.5], "pressure_GPa": [3.48, 0.0, -3.21], "lowest_form": {"mean_distance_from_As_to_its_2_nearest_O_Å": [1.751, 1.759, 1.766]}, "saddle": {"mean_distance_from_As_to_its_4_nearest_O_Å": [1.997, 1.998, 1.998]}, "barrier_eV": [1.315, 1.325, 1.333]}, "biaxial_strain_on_(0 0 1)": {"strain_%": [-2.0, -1.0, 0.0, 1.0, 2.0], "stress_GPa": [-8.51, -4.05, 0.0, 3.64, 6.89], "volume_change_per_unit_strain": 1.36, "lowest_form": {"mean_distance_from_As_to_its_2_nearest_O_Å": [1.736, 1.748, 1.759, 1.77, 1.781]}, "saddle": {"mean_distance_from_As_to_its_4_nearest_O_Å": [1.993, 1.994, 1.998, 2.003, 2.01]}, "barrier_eV": [1.227, 1.28, 1.325, 1.361, 1.385]}, "uniaxial_stress_along_[1 0 0]": {"strain_%": [-1.0, 0.0, 1.0], "stress_GPa": [-3.81, 0.0, 3.53], "volume_change_per_unit_strain": 0.65, "lowest_form": {"mean_distance_from_As_to_its_2_nearest_O_Å": [1.753, 1.759, 1.764]}, "saddle": {"mean_distance_from_As_to_its_4_nearest_O_Å": [2.005, 1.998, 2.007]}, "barrier_eV": [1.284, 1.325, 1.328]}}, "run_times": ["r²SCAN relaxation and search for lower states of the perfect supercell, in the DFT code (180 atoms): 416 s on 8 vCPUs (AMD EPYC).", "r²SCAN relaxation and search for lower states, in the DFT code (181 atoms): 357 s on 8 vCPUs (AMD EPYC 9755).", "r²SCAN relaxations and searches for lower states under strain of the perfect supercell, in the DFT code, 3 runs (180 atoms): 619 to 976 s each on 8 vCPUs (AMD EPYC).", "r²SCAN relaxations and searches for lower states under strain, in the DFT code (181 atoms): 3,149 s on 8 vCPUs (AMD EPYC 9755).", "r²SCAN saddle search and search for lower states, in the DFT code (181 atoms): 2,010 s on 8 vCPUs (AMD EPYC 9755).", "r²SCAN saddle searches and searches for lower states under strain, in the DFT code (181 atoms): 6,054 s on 8 vCPUs (AMD EPYC 9755).", "HSE06 relaxation and search for lower states of the perfect supercell, in the DFT code (180 atoms): 40 s on one H100.", "HSE06 relaxation and search for lower states, in the DFT code (181 atoms): 45 s on one H100.", "HSE06 saddle search and search for lower states, in the DFT code (181 atoms): 48 s on one H100.", "PBEsol relaxation and search for lower states of the perfect supercell, in the DFT code (180 atoms): 130 s on 8 vCPUs (AMD EPYC).", "PBEsol relaxation and search for lower states, in the DFT code (181 atoms): 157 s on 8 vCPUs (AMD EPYC 9755).", "PBEsol saddle search and search for lower states, in the DFT code (181 atoms): 182 s on 8 vCPUs (AMD EPYC 9755)."]}